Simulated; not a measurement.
{"material": "C2/m Ta₂Te₃(20-1) on Fm-3m Ag(111)", "family": "joints between two conductors", "design": {"substrate": "Ag", "film": "Ta2Te3", "fit": 1}, "method": "One abrupt interface between two stoichiometric slabs in vacuum, at 0 K, with the film strained to the substrate. Indices are on the axes of each space group's standard setting. Each crystal was relaxed beforehand in r²SCAN+rVV10 in VASP. The learned potential PET-MAD ranked its faces and endings, and with D3 chose the arrangement, and but for magnetic metals and some other magnets set the film's thinning and inner displacements and each slab's far face, which DFT holds as they are. r²SCAN+rVV10 in our DFT code (PAW, 480 eV, dipole correction) relaxed up to 6 Å on each side of the interface, and the same atoms of each slab alone, for up to three pairs of endings. The values are those of the pair with the highest work of separation less the cost of its two cuts, which is the potential's less what the bare slabs gain in DFT.", "check_against_measurements": {"summary": "The works were compared with published values for 30 pairs. The 6 pairs of solid elements, whose values rest on estimated surface energies, were 0.27 J/m² off (root mean square), but the 24 of a metal on a carbide, nitride or boride, mostly measured as liquid drops and then raised by 28% (the median by which the solid metals' calculated surface energies exceed their liquids' measured surface tensions), were 1.3 J/m² too high on average, and their differences hardly beat predicting none (1.15 against 1.26 J/m²). The work functions of 41 faces, nearly all of elements, were 0.31 eV off, and 0.11 eV too low on average. Works between other compounds, and the distance, are unchecked. About a fifth of the library was added after this comparison: most of its magnets, ordered alloys and semimetals, every crystal of over 24 atoms, and those with Pr, Nd or a noble gas.", "properties": {"work of separation": {"bar": "missed, with an error in a change of 1.18 J/m², against a bar of 0.45 and 1.44 for predicting no change", "least_change_taken_as_resolved": "1.45 J/m²"}, "contact potential": {"bar": "missed, with an error in a change of 0.41 eV, against a bar of 0.30 and 0.82 for predicting no change", "least_change_taken_as_resolved": "0.45 eV"}}}, "warnings": ["Nothing tests how far the two crystals would react in time, or whether this interface could be grown. Other faces, endings or oxygen contents can give very different values."], "substrate": {"formula": "Ag", "space_group": "Fm-3m", "lattice_lengths_A": [4.083, 4.083, 4.083], "face": "(111)", "cells_in_the_ending": 1, "outer_planes_before_relaxing": "Ag, Ag at 2.4 Å", "bare_work_function_eV": 4.5}, "film": {"formula": "Ta2Te3", "space_group": "C2/m", "lattice_lengths_A": [14.65, 3.519, 12.299], "face": "(20-1)", "cells_in_the_ending": 1, "outer_planes_before_relaxing": "Te, Te₂ at 0.8 Å, Ta at 1.9 Å, Ta at 2.3 Å", "on_the_relaxed_bare_face": "each element's outermost atom lies at a depth of 0.0 Å for Te and 2.0 Å for Ta", "note": "The lattice lengths are the unstrained crystal's, and the bare levels the strained film's.", "bare_work_function_eV": 4.83}, "fit": "4 cells of Ta₂Te₃(20-1) on 20 of Ag(111), with [132] along [10-1], in 144.3 Å² and 180 atoms; the film is strained by +3.1% and −3.1% in the plane and −0.1% along its normal", "values": {"work_of_separation_J_per_m2": 0.9, "shortest_distance_across_A": 2.8, "contact_potential_eV": 0.33}, "standard_errors": {}, "definitions": {"work_of_separation_J_per_m2": "The energy to part the interface into two relaxed slabs, with the film still strained.", "shortest_distance_across_A": "The shortest distance between an atom of the substrate and one of the film.", "contact_potential_eV": "The film's work function less the substrate's, on the bare faces that join."}, "search": ["the learned potential PET-MAD, with D3's dispersion, relaxed 32 placings, and has a work of separation of 1.09 J/m² for this one", "Ta₂Te₃ ends, before relaxing and in one cell of its face, in Te, Te₂ at 0.8 Å, Ta at 1.9 Å, Ta at 2.3 Å"], "other_endings": [], "bonding": "shortest distance across 2.80 Å (Te–Ag, the film's atom first); contacts within 1.17 times their covalent radii and 0.7 Å of both atoms' shortest: Te–Ag 13.2 per nm² at 2.80–3.29 Å", "structure": {"cell_A": [[-11.547, 0.0, 0.0], [4.33, -12.501, 0.0], [0.0, 0.0, 38.4]], "symbols": "Ag Ag Ag Ag Ag Ag Ag Ag Ag Ag Ag Ag Ag Ag Ag Ag Ag Ag Ag Ag Ag Ag Ag Ag Ag Ag Ag Ag Ag Ag Ag Ag Ag Ag Ag Ag Ag Ag Ag Ag Ag Ag Ag Ag Ag Ag Ag Ag Ag Ag Ag Ag Ag Ag Ag Ag Ag Ag Ag Ag Ag Ag Ag Ag Ag Ag Ag Ag Ag Ag Ag Ag Ag Ag Ag Ag Ag Ag Ag Ag Ag Ag Ag Ag Ag Ag Ag Ag Ag Ag Ag Ag Ag Ag Ag Ag Ag Ag Ag Ag Te Te Te Ta Ta Ta Ta Te Te Te Te Te Te Ta Ta Ta Ta Te Te Te Te Te Te Ta Ta Ta Ta Te Te Te Te Te Te Ta Ta Ta Ta Te Te Te Te Te Te Ta Ta Ta Ta Te Te Te Te Te Te Ta Ta Ta Ta Te Te Te Te Te Te Ta Ta Ta Ta Te Te Te Te Te Te Ta Ta Ta Ta Te Te Te", "substrate_atoms": 100, "positions_from_the_learned_potential_A": [[-5.77, -8.33, 7.31], [-5.77, -10.0, 9.67], [-4.33, -9.17, 12.02], [-5.8, -8.34, 14.42], [-5.79, -10.01, 16.79], [-7.22, -5.83, 7.31], [-7.22, -7.5, 9.67], [-5.77, -6.67, 12.02], [-7.21, -5.85, 14.4], [-7.25, -7.52, 16.81], [-8.66, -3.33, 7.31], [-8.66, -5.0, 9.67], [-7.22, -4.17, 12.02], [-8.66, -3.36, 14.33], [-8.66, -5.02, 16.67], [-10.1, -0.83, 7.31], [-10.1, -2.5, 9.67], [-8.66, -1.67, 12.02], [-10.12, -0.81, 14.34], [-10.15, -2.49, 16.6], [-2.89, -8.33, 7.31], [-2.89, -10.0, 9.67], [-1.44, -9.17, 12.02], [-2.93, -8.33, 14.32], [-2.93, -9.97, 16.59], [-4.33, -5.83, 7.31], [-4.33, -7.5, 9.67], [-2.89, -6.67, 12.02], [-4.35, -5.84, 14.43], [-4.37, -7.51, 16.78], [-5.77, -3.33, 7.31], [-5.77, -5.0, 9.67], [-4.33, -4.17, 12.02], [-5.75, -3.35, 14.4], [-5.8, -5.02, 16.81], [-7.22, -0.83, 7.31], [-7.22, -2.5, 9.67], [-5.77, -1.67, 12.02], [-7.21, -0.85, 14.33], [-7.18, -2.52, 16.63], [-4.33, -10.83, 7.31], [-8.66, -0.0, 9.67], [-2.89, -11.67, 12.02], [-4.36, -10.83, 14.34], [-4.34, -12.5, 16.64], [0.0, -8.33, 7.31], [0.0, -10.0, 9.67], [1.44, -9.17, 12.02], [0.0, -8.33, 14.32], [0.01, -9.98, 16.67], [-1.44, -5.83, 7.31], [-1.44, -7.5, 9.67], [0.0, -6.67, 12.02], [-1.49, -5.81, 14.31], [-1.52, -7.45, 16.54], [-2.89, -3.33, 7.31], [-2.89, -5.0, 9.67], [-1.44, -4.17, 12.02], [-2.89, -3.32, 14.44], [-2.93, -4.98, 16.79], [-4.33, -0.83, 7.31], [-4.33, -2.5, 9.67], [-2.89, -1.67, 12.02], [-4.31, -0.84, 14.39], [-4.33, -2.48, 16.81], [-1.44, -10.83, 7.31], [-5.77, -0.0, 9.67], [-0.0, -11.67, 12.02], [-1.43, -10.83, 14.33], [-5.73, -0.01, 16.63], [-8.66, -8.33, 7.31], [2.89, -10.0, 9.67], [-7.22, -9.17, 12.02], [2.88, -8.34, 14.39], [2.88, -9.98, 16.8], [1.44, -5.83, 7.31], [1.44, -7.5, 9.67], [-8.66, -6.67, 12.02], [1.44, -5.84, 14.33], [1.43, -7.5, 16.69], [0.0, -3.33, 7.31], [0.0, -5.0, 9.67], [1.44, -4.17, 12.02], [-0.03, -3.3, 14.32], [-0.09, -4.96, 16.54], [-1.44, -0.83, 7.31], [-1.44, -2.5, 9.67], [0.0, -1.67, 12.02], [-1.46, -0.82, 14.42], [-1.46, -2.46, 16.79], [1.44, -10.83, 7.31], [-2.89, -0.0, 9.67], [2.89, -11.67, 12.02], [1.45, -10.83, 14.39], [1.45, -12.46, 16.8], [-7.22, -10.83, 7.31], [0.0, -0.0, 9.67], [-5.77, -11.67, 12.02], [-7.24, -10.82, 14.41], [-7.21, -12.48, 16.79], [-0.13, -0.47, 31.09], [-3.88, -0.52, 30.33], [-9.52, -3.66, 30.33], [-0.24, -2.48, 29.13], [2.79, -12.26, 28.81], [-7.67, -4.62, 28.44], [-8.97, -1.9, 28.2], [-11.22, -0.73, 27.0], [-3.52, -0.74, 26.92], [-9.12, -3.89, 26.22], [-1.34, -1.82, 23.77], [-6.92, -4.99, 23.06], [-8.97, -1.88, 23.06], [-11.24, -0.69, 21.79], [-2.77, -1.11, 21.5], [-7.11, -2.84, 21.18], [-10.24, -3.23, 20.98], [-0.92, -2.09, 19.64], [1.35, -11.45, 19.62], [-8.62, -2.08, 19.0], [-1.93, -3.59, 31.09], [-5.69, -3.65, 30.33], [0.22, -6.78, 30.33], [-2.05, -5.61, 29.13], [-3.35, -2.89, 28.81], [2.07, -7.74, 28.44], [0.78, -5.03, 28.2], [-1.48, -3.85, 27.0], [-5.33, -3.86, 26.92], [0.62, -7.02, 26.22], [-3.14, -4.95, 23.77], [-8.71, -8.12, 23.06], [0.79, -5.01, 23.07], [-1.49, -3.82, 21.81], [-4.57, -4.24, 21.5], [-8.9, -5.96, 21.19], [-0.49, -6.36, 20.97], [-2.7, -5.2, 19.65], [-4.78, -2.08, 19.63], [1.15, -5.22, 19.01], [-3.74, -6.72, 31.09], [-7.49, -6.77, 30.33], [-1.58, -9.91, 30.33], [-3.85, -8.73, 29.13], [-5.15, -6.01, 28.81], [0.27, -10.87, 28.44], [-1.03, -8.15, 28.2], [-3.28, -6.98, 27.0], [-7.13, -6.99, 26.92], [-1.18, -10.14, 26.22], [-4.95, -8.07, 23.77], [1.02, -11.25, 23.06], [-1.02, -8.14, 23.06], [-3.3, -6.94, 21.8], [-6.37, -7.36, 21.5], [0.84, -9.09, 21.19], [-2.31, -9.49, 20.97], [-4.5, -8.31, 19.64], [-6.58, -5.19, 19.62], [-0.67, -8.36, 19.01], [-5.54, -9.84, 31.09], [2.25, -9.9, 30.33], [-7.72, -0.53, 30.33], [-5.66, -11.86, 29.13], [-6.95, -9.14, 28.81], [-5.87, -1.49, 28.44], [-2.83, -11.28, 28.2], [-5.09, -10.1, 27.0], [2.61, -10.11, 26.92], [-7.32, -0.77, 26.22], [-6.75, -11.2, 23.77], [-5.11, -1.87, 23.06], [-2.84, -11.27, 23.06], [-5.11, -10.06, 21.78], [3.37, -10.49, 21.5], [-0.98, -12.22, 21.18], [-8.45, -0.1, 20.97], [-6.33, -11.44, 19.62], [-8.39, -8.32, 19.61], [-2.49, -11.47, 19.0]], "relaxed_positions_A": [[-5.77, -8.33, 7.31], [-5.77, -10.0, 9.67], [-4.33, -9.17, 12.02], [-5.78, -8.34, 14.39], [-5.78, -10.01, 16.75], [-7.22, -5.83, 7.31], [-7.22, -7.5, 9.67], [-5.77, -6.67, 12.02], [-7.2, -5.85, 14.39], [-7.24, -7.54, 16.76], [-8.66, -3.33, 7.31], [-8.66, -5.0, 9.67], [-7.22, -4.17, 12.02], [-8.65, -3.35, 14.33], [-8.65, -5.02, 16.64], [-10.1, -0.83, 7.31], [-10.1, -2.5, 9.67], [-8.66, -1.67, 12.02], [-10.11, -0.82, 14.34], [-10.14, -2.48, 16.61], [-2.89, -8.33, 7.31], [-2.89, -10.0, 9.67], [-1.44, -9.17, 12.02], [-2.91, -8.33, 14.33], [-2.92, -9.98, 16.6], [-4.33, -5.83, 7.31], [-4.33, -7.5, 9.67], [-2.89, -6.67, 12.02], [-4.33, -5.84, 14.42], [-4.36, -7.52, 16.78], [-5.77, -3.33, 7.31], [-5.77, -5.0, 9.67], [-4.33, -4.17, 12.02], [-5.74, -3.36, 14.39], [-5.8, -5.04, 16.81], [-7.22, -0.83, 7.31], [-7.22, -2.5, 9.67], [-5.77, -1.67, 12.02], [-7.2, -0.84, 14.32], [-7.18, -2.53, 16.62], [-4.33, -10.83, 7.31], [-8.66, -0.0, 9.67], [-2.89, -11.67, 12.02], [-4.34, -10.84, 14.33], [-4.33, -12.49, 16.63], [0.0, -8.33, 7.31], [0.0, -10.0, 9.67], [1.44, -9.17, 12.02], [0.0, -8.33, 14.32], [0.01, -10.0, 16.63], [-1.44, -5.83, 7.31], [-1.44, -7.5, 9.67], [0.0, -6.67, 12.02], [-1.47, -5.81, 14.32], [-1.51, -7.46, 16.56], [-2.89, -3.33, 7.31], [-2.89, -5.0, 9.67], [-1.44, -4.17, 12.02], [-2.88, -3.33, 14.43], [-2.93, -4.98, 16.79], [-4.33, -0.83, 7.31], [-4.33, -2.5, 9.67], [-2.89, -1.67, 12.02], [-4.29, -0.85, 14.39], [-4.32, -2.48, 16.82], [-1.44, -10.83, 7.31], [-5.77, -0.0, 9.67], [0.0, -11.67, 12.02], [-1.43, -10.83, 14.32], [-5.73, -0.01, 16.62], [-8.66, -8.33, 7.31], [2.89, -10.0, 9.67], [-7.22, -9.17, 12.02], [2.9, -8.34, 14.36], [2.9, -9.98, 16.73], [1.44, -5.83, 7.31], [1.44, -7.5, 9.67], [-8.66, -6.67, 12.02], [1.44, -5.84, 14.33], [1.44, -7.5, 16.64], [0.0, -3.33, 7.31], [0.0, -5.0, 9.67], [1.44, -4.17, 12.02], [-0.01, -3.3, 14.33], [-0.07, -4.96, 16.57], [-1.44, -0.83, 7.31], [-1.44, -2.5, 9.67], [0.0, -1.67, 12.02], [-1.44, -0.83, 14.41], [-1.46, -2.46, 16.79], [1.44, -10.83, 7.31], [-2.89, -0.0, 9.67], [2.89, -11.67, 12.02], [1.46, -10.84, 14.37], [1.47, -12.44, 16.79], [-7.22, -10.83, 7.31], [0.0, -0.0, 9.67], [-5.77, -11.67, 12.02], [-7.22, -10.83, 14.38], [-7.21, -12.48, 16.76], [-0.11, -0.49, 31.16], [-3.86, -0.54, 30.41], [-9.5, -3.68, 30.4], [-0.22, -2.51, 29.2], [2.81, -12.29, 28.89], [-7.65, -4.64, 28.52], [-8.94, -1.92, 28.27], [-11.2, -0.75, 27.07], [-3.5, -0.76, 26.99], [-9.1, -3.92, 26.3], [-1.32, -1.85, 23.84], [-6.88, -5.02, 23.12], [-8.94, -1.89, 23.12], [-11.23, -0.7, 21.84], [-2.72, -1.12, 21.57], [-7.11, -2.87, 21.26], [-10.19, -3.26, 21.03], [-0.9, -2.11, 19.71], [1.38, -11.48, 19.69], [-8.58, -2.1, 19.05], [-1.91, -3.62, 31.16], [-5.67, -3.67, 30.41], [0.24, -6.81, 30.4], [-2.03, -5.63, 29.2], [-3.32, -2.91, 28.89], [2.09, -7.77, 28.52], [0.8, -5.05, 28.27], [-1.46, -3.88, 27.07], [-5.31, -3.88, 26.99], [0.64, -7.04, 26.3], [-3.12, -4.97, 23.84], [-8.68, -8.15, 23.12], [0.81, -5.02, 23.12], [-1.49, -3.83, 21.86], [-4.52, -4.24, 21.57], [-8.91, -5.99, 21.26], [-0.43, -6.39, 21.03], [-2.69, -5.22, 19.72], [-4.75, -2.09, 19.7], [1.19, -5.23, 19.06], [-3.71, -6.74, 31.16], [-7.47, -6.79, 30.41], [-1.56, -9.93, 30.4], [-3.83, -8.76, 29.2], [-5.13, -6.04, 28.89], [0.29, -10.89, 28.52], [-1.01, -8.18, 28.27], [-3.26, -7.0, 27.07], [-7.11, -7.01, 26.99], [-1.16, -10.17, 26.3], [-4.93, -8.1, 23.84], [1.06, -11.27, 23.12], [-1.0, -8.15, 23.12], [-3.29, -6.95, 21.85], [-6.33, -7.37, 21.56], [0.84, -9.11, 21.26], [-2.25, -9.51, 21.02], [-4.5, -8.33, 19.7], [-6.54, -5.2, 19.7], [-0.62, -8.36, 19.05], [-5.52, -9.87, 31.16], [2.27, -9.92, 30.41], [-7.69, -0.56, 30.4], [-5.63, -11.88, 29.2], [-6.93, -9.16, 28.89], [-5.85, -1.52, 28.52], [-2.81, -11.3, 28.27], [-5.07, -10.13, 27.07], [2.63, -10.13, 26.99], [-7.3, -0.79, 26.3], [-6.73, -11.22, 23.84], [-5.08, -1.89, 23.12], [-2.81, -11.27, 23.11], [-5.1, -10.07, 21.84], [3.41, -10.49, 21.56], [-0.97, -12.24, 21.25], [-8.39, -0.13, 21.02], [-6.32, -11.47, 19.69], [-8.36, -8.33, 19.69], [-2.44, -11.48, 19.05]], "largest_force_eV_per_A": 0.033}, "run_times": ["structure search with the learned potential PET-MAD and D3 (180 atoms): 183 s on 16 vCPUs (AMD EPYC).", "r²SCAN+rVV10 relaxation of a slab in our DFT code, 3 runs (80 to 180 atoms): 84 to 1,028 s each on 16 vCPUs (AMD EPYC, Intel Xeon).", "r²SCAN+rVV10 single point of a slab in our DFT code (180 atoms): 546 s on 60 vCPUs (AMD EPYC).", "r²SCAN+rVV10 single point of a slab in our DFT code, 2 runs (80 to 100 atoms): 217 to 347 s each on 16 vCPUs (AMD EPYC, Intel Xeon)."]}